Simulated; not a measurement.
{"formula": "KNaTe", "space_group": "Pnma", "property": "phonon spectrum", "method": {"name": "harmonic phonons by finite displacements in r²SCAN+rVV10", "program": "The DFT code for the forces and phonopy 4.13 for the interpolation, with our own scripts for the force constants and sums", "known_error": "In our tests of r²SCAN on insulators without moments, the highest optical frequency at Γ, without any longitudinal shift, was typically 1.3% from the measured one (91 crystals) and the entropy at 298 K 1.2% (62), with nine in ten within about 6 and 4%, but one soft polar mode was 30% too low."}, "notes": ["The force constants are from frozen waves at 8 distinct wavevectors, on a superlattice that is at least 10 Å across.", "The LO–TO splitting is from Born charges and ε∞ found by perturbation theory with r²SCAN.", "The optical frequencies at Γ are without the shift of the longitudinal modes.", "The sums over the modes are given whether or not the crystal survives to each temperature, and leave out anharmonicity and thermal expansion.", "An instability between the calculated wavevectors could be missed, as could a weak one to a uniform strain.", "The Debye temperature is that of a Debye spectrum with the same mean frequency, and can lie far from the usual one, which rests on the sound waves.", "The dispersion's lines are in the reciprocal axes of the conventional cell, and run from Γ up to the wave that doubles the primitive cell. A point with * is interpolated, which is least sure for the lowest branches, and can make a real mode imaginary. At ζ = 0 the longitudinal modes have their shift for that direction.", "Wavevectors q are in the reciprocal axes of the conventional cell.", "The values leave out spin–orbit coupling.", "The remaining notes are on the crystal's structure and ground state.", "The gap in r²SCAN+rVV10 is typically 20 to 30% too narrow, by our tests.", "With spin–orbit coupling a gap in r²SCAN+rVV10 is usually too narrow, so it needn't be nearer the real one than the gap without."], "values": {"has_imaginary_modes": false, "highest_frequency_cm-1": 191, "optical_frequencies_at_gamma_cm-1": [46, 58, 61, 63, 66, 71, 75, 79, 90, 93, 95, 96, 97, 97, 101, 101, 106, 106, 107, 116, 117, 139, 143, 153, 159, 161, 164, 164, 170, 172, 173, 178, 180], "highest_longitudinal_frequency_at_gamma_cm-1": 191, "frequencies_at_zone_boundary_cm-1": {"q = (1/2, 0, 0)": [31, 31, 38, 38, 52, 52, 63, 63, 64, 64, 88, 88, 93, 93, 97, 97, 100, 100, 102, 102, 105, 105, 124, 124, 149, 149, 162, 162, 163, 163, 168, 168, 170, 170, 184, 184], "q = (0, 0, 1/2)": [33, 33, 38, 38, 55, 55, 65, 65, 70, 70, 86, 86, 92, 92, 95, 95, 100, 100, 105, 105, 110, 110, 123, 123, 143, 143, 148, 148, 162, 162, 171, 171, 176, 176, 187, 187], "q = (1/2, 0, 1/2)": [40, 40, 46, 46, 53, 53, 58, 58, 75, 75, 76, 76, 93, 93, 96, 96, 103, 103, 104, 104, 108, 108, 116, 116, 148, 148, 151, 151, 163, 163, 170, 170, 180, 180, 184, 184], "q = (0, 1/2, 1/2)": [47, 47, 57, 57, 68, 68, 72, 72, 82, 82, 85, 85, 87, 87, 93, 93, 98, 98, 105, 105, 105, 105, 116, 116, 141, 141, 145, 145, 164, 164, 170, 170, 177, 177, 185, 185], "q = (1/2, 1/2, 0)": [50, 50, 50, 50, 66, 66, 66, 66, 86, 86, 86, 86, 91, 91, 91, 91, 102, 102, 102, 102, 108, 108, 108, 108, 143, 143, 143, 143, 167, 167, 167, 167, 182, 182, 182, 182], "q = (1/2, 1/2, 1/2)": [55, 55, 55, 55, 60, 60, 60, 60, 84, 84, 84, 84, 91, 91, 91, 91, 102, 102, 102, 102, 110, 110, 110, 110, 145, 145, 145, 145, 166, 166, 166, 166, 184, 184, 184, 184], "q = (0, 1/2, 0)": [55, 55, 60, 60, 61, 61, 69, 69, 81, 81, 85, 85, 91, 91, 94, 94, 97, 97, 103, 103, 110, 110, 112, 112, 140, 140, 145, 145, 168, 168, 169, 169, 179, 179, 181, 181]}, "dispersion_cm-1": {"(ζ, 0, 0)": {"ζ = 0": [0, 0, 0, 46, 58, 61, 63, 66, 71, 75, 79, 90, 93, 96, 96, 97, 97, 101, 101, 106, 106, 116, 117, 123, 143, 153, 159, 161, 163, 164, 165, 170, 172, 173, 180, 180], "ζ = 1/4*": [18, 20, 30, 43, 52, 57, 62, 63, 66, 77, 82, 89, 93, 95, 96, 97, 97, 101, 103, 105, 105, 110, 121, 124, 145, 152, 161, 161, 163, 164, 166, 170, 171, 171, 182, 183], "ζ = 1/2": [31, 31, 38, 38, 52, 52, 63, 63, 64, 64, 88, 88, 93, 93, 97, 97, 100, 100, 102, 102, 105, 105, 124, 124, 149, 149, 162, 162, 163, 163, 168, 168, 170, 170, 184, 184]}, "(0, ζ, 0)": {"ζ = 0": [0, 0, 0, 46, 58, 61, 63, 66, 71, 75, 79, 90, 93, 95, 96, 97, 97, 101, 101, 106, 107, 116, 117, 126, 139, 143, 153, 159, 161, 164, 170, 172, 173, 178, 180, 188], "ζ = 1/4*": [34, 36, 45, 59, 64, 65, 68, 71, 72, 76, 77, 87, 92, 93, 94, 96, 98, 100, 101, 104, 106, 108, 119, 119, 140, 145, 147, 147, 167, 169, 170, 171, 176, 176, 179, 185], "ζ = 1/2": [55, 55, 60, 60, 61, 61, 69, 69, 81, 81, 85, 85, 91, 91, 94, 94, 97, 97, 103, 103, 110, 110, 112, 112, 140, 140, 145, 145, 168, 168, 169, 169, 179, 179, 181, 181]}, "(0, 0, ζ)": {"ζ = 0": [0, 0, 0, 46, 58, 61, 64, 66, 71, 75, 79, 90, 93, 95, 96, 97, 101, 101, 106, 106, 107, 111, 116, 127, 139, 143, 153, 161, 162, 163, 164, 170, 172, 178, 180, 191], "ζ = 1/4*": [17, 20, 27, 52, 52, 56, 63, 67, 71, 78, 79, 88, 92, 93, 96, 98, 99, 101, 104, 106, 107, 111, 119, 126, 140, 145, 150, 154, 161, 163, 170, 171, 171, 177, 183, 190], "ζ = 1/2": [33, 33, 38, 38, 55, 55, 65, 65, 70, 70, 86, 86, 92, 92, 95, 95, 100, 100, 105, 105, 110, 110, 123, 123, 143, 143, 148, 148, 162, 162, 171, 171, 176, 176, 187, 187]}}, "density_of_states": {"bin_width_cm-1": 10, "percent_of_modes": [0, 0, 1, 2, 4, 7, 8, 5, 8, 14, 11, 6, 1, 0, 9, 2, 8, 7, 7]}, "mean_frequency_cm-1": 110, "mean_frequency_by_element_cm-1": {"K": 102, "Na": 152, "Te": 75}, "debye_temperature_of_the_mean_frequency_K": 211, "widest_gap_cm-1": 12, "branch_groups": [{"branches": 24, "range_cm-1": [0, 127], "kinetic_energy_percent": {"Te": 47, "K": 45}}, {"branches": 12, "range_cm-1": [139, 191], "kinetic_energy_percent": {"Na": 84}}], "zero_point_energy_meV_per_atom": 20.4, "vibrational_free_energy_meV_per_atom": {"50 K": 19, "100 K": 12, "200 K": -16, "298 K": -55, "600 K": -221, "1000 K": -501}, "vibrational_entropy_J_per_K_mol_atoms": {"50 K": 7.2, "100 K": 18.6, "200 K": 33.9, "298 K": 43.5, "600 K": 60.7, "1000 K": 73.3}, "isochoric_heat_capacity_J_per_K_mol_atoms": {"50 K": 12.3, "100 K": 20.0, "200 K": 23.5, "298 K": 24.3, "600 K": 24.8, "1000 K": 24.9}, "isochoric_specific_heat_at_298_K_J_per_g_K": 0.384, "mean_on_site_force_constant_N_per_m": {"K": 26, "Na": 33, "Te": 50}, "rms_displacement_along_one_axis_at_298_K_Å": {"K": 0.16, "Na": 0.154, "Te": 0.131}, "rms_displacement_along_one_axis_at_0_K_Å": {"K": 0.068, "Na": 0.074, "Te": 0.046}, "rms_displacement_by_axis_at_298_K_Å": {"K": {"a": 0.154, "b": 0.154, "c": 0.17}, "Na": {"a": 0.164, "b": 0.148, "c": 0.149}, "Te": {"a": 0.133, "b": 0.125, "c": 0.137}}}, "structure": {"cell": {"a": 8.497, "b": 5.112, "c": 9.17}, "sites": [["K", "4c", 0.0104, 0.25, 0.1895], ["Na", "4c", 0.1479, 0.25, 0.5753], ["Te", "4c", 0.2773, 0.25, 0.8959]], "relaxed_in": "r²SCAN+rVV10", "starting_structure": "a measured one from the Crystallography Open Database"}, "ground_state": {"method": "r²SCAN+rVV10", "program": "dft", "energy_above_hull_meV_per_atom": 0, "magnetic_order": "none"}, "notes_on_the_results": {"notes": ["The zone's boundary is listed only where a wave doubles the cell. The softest mode there has 71% of its kinetic energy on Te and 19% on K, and moves the atoms mostly along c.", "The remaining notes are on the crystal's structure and ground state.", "An estimate puts this formula's other structure higher. It rests on a stored DFT result in the DFT code's r²SCAN, shifted by a fit to the scale of the DFT code's r²SCAN+rVV10. Only the shift depends on a structure that a learned potential relaxed."]}, "run_times": {"this_property": ["r²SCAN+rVV10 single point (12 atoms, 64 k-points): 23 s on 4 vCPUs (AMD EPYC).", "r²SCAN+rVV10 single point, 50 runs: from 11 s (12 atoms, 64 k-points) to 29 s (24 atoms, 32 k-points) on 16 vCPUs (AMD EPYC), summing to 16 min.", "r²SCAN DFPT permittivity and Born charges with their ground state (12 atoms, 54 k-points, further k-points of its own for the field's response): 31 s on 16 vCPUs (AMD EPYC).", "phonopy, phonon spectrum and thermal properties from given force constants (12 atoms): 2 s on 4 vCPUs (AMD EPYC).", "phonopy, phonon density of states from given force constants (12 atoms): 2 s on 4 vCPUs (AMD EPYC).", "phonopy, phonon dispersion from given force constants (12 atoms): 1 s on 4 vCPUs (AMD EPYC).", "Together these used 4.5 vCPU-hours."]}}